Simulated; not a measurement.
{"material": "amorphous SiO₂/largely crystalline HfO₂ with an oxide layer of 75% Ga and 25% Mo", "family": "dipole layers between amorphous silica and largely crystalline hafnia", "design": {"dopant": "Mo", "codopant": "Ga", "share": 75}, "added_cations_1e14_per_cm2": {"Ga": 5.44, "Mo": 1.81}, "method": "Learned potentials made this structure. NEP89 quenched the two films, and PET-MAD relaxed them, and then, with every mass set to 25 u, melted the middle of the stack at 5000 K, held it at 3200 K for 4.5 ps, cooled it to 1400 K in 9 ps and then to 100 K, and relaxed it. r²SCAN at 500 eV (PAW, Γ point, dipole correction) then relaxed it for up to 12 steps, towards 0.12 eV/Å. Atoms tagged 0 stayed where the potentials put them, and those tagged 2 moved as one body. The undoped stacks' and crystalline oxides' values were calculated beforehand in the DFT code, with the same PAW files. A threshold shift is the vacuum step of a blank, which is the same stack with a layer of HfO₂, less this stack's.", "check_against_measurements": "This method missed its check: for six elements, differences between mean shifts were 0.32 V off, where 0.25 was allowed and predicting no change gives 0.44. That supports a large change's direction, and not its size. The other quantities are unchecked. No measured shift was compared for Ga. No measured shift was compared for Mo.", "limits": "There is no silicon channel, gate metal or fixed charge, and the layer was put at the interface by hand. The potentials have no explicit long-range electrostatics. PET-MAD's energies favour large dipoles more than r²SCAN's do, so it probably exaggerates differences between layers. The slab's free faces can set its gap. The melt's height is fixed by an assumed volume for each oxide, which the added thickness mostly repeats.", "note": "This is one small glass. Its step scatters from glass to glass by 0.6 to 1.2 V, depending on the layer, so only the mean of many is a prediction. A state's shares are as the DFT code divides it among the atoms, and another division would give other shares.", "zero_of_the_shifts": "The blank only adds HfO₂ to HfO₂, which should shift nothing, yet its vacuum step lies 0.26 ± 0.05 V from that of the stack with no layer, for an unknown cause. So the zero of these shifts is unsure by about that much, and those from the blank were mostly more negative than the measured ones.", "threshold_shift_of_all_cells_V": {"mean": 0.204, "standard_error": 0.068, "cells": 126, "mean_from_the_stack_with_no_layer": 0.467}, "r2SCAN": {"vacuum_step_hafnia_less_silica_eV": -0.983, "slab_gap_eV": 2.526, "highest_filled_state_shares": {"O": 0.95, "Si": 0.0, "Hf": 0.05, "Ga": 0.0, "Mo": 0.0}, "lowest_empty_state_shares": {"O": 0.4, "Si": 0.02, "Hf": 0.01, "Ga": 0.0, "Mo": 0.57}, "threshold_shift_V": -0.386, "largest_force_left_eV_per_angstrom": 0.119, "dopants": {"Ga": {"effective_coordination_number": 4.06, "oxygen_bond_angstrom": 1.863, "share_of_its_oxygens_on_Si": 0.29, "share_of_its_oxygens_on_Hf": 0.81}, "Mo": {"effective_coordination_number": 3.87, "oxygen_bond_angstrom": 1.79, "share_of_its_oxygens_on_Si": 0.44, "share_of_its_oxygens_on_Hf": 0.33}}, "Si_O_Si_bridges": 41, "oxygens_on_one_Si": 14, "O_O_bonds": 0}, "structure_from_the_learned_potentials": {"cell_angstrom": [10.5, 10.5, 29.0], "elements": "O O Si O O O O Si Si O O Si O O O Si O O Si Si Si O O Si O O O Si O O Si Si O O O O O Si Si O O O Si Si O O Si O O Si O O O O O O O O O Si O Si Si O O O O Si Si O O Si Hf O O O Hf Hf O O O Hf O Hf O Hf Hf O O Hf Hf O O O O Hf O O O O Hf Hf O Hf Hf O O O O O O O O O Hf Hf Hf Hf O O O O O Hf O O Hf O O O O Hf O O O Hf Hf O O O Hf O O O O Ga Ga Ga O O O O O O Ga O O O O O Mo O Ga O Ga Mo O", "tags": "10001011101011000110110111110011001110110101000100010101111001010000100011221212111121222222212221121212211211221112122212211111111212221122122111111111111111111111111", "positions_angstrom": [[10.121, 3.232, 9.754], [0.514, 7.755, 7.918], [7.578, 5.099, 5.956], [5.448, 2.96, 7.31], [2.015, 9.476, 16.572], [6.96, 9.418, 5.739], [1.354, 7.464, 14.914], [9.181, 4.524, 10.174], [2.662, 0.494, 9.454], [1.35, 4.02, 5.372], [5.707, 0.207, 19.274], [0.034, 3.964, 6.356], [1.164, 1.165, 9.828], [6.646, 0.086, 15.143], [3.249, 5.728, 5.602], [6.077, 6.374, 8.21], [7.47, 6.648, 5.382], [9.732, 5.91, 9.509], [10.113, 1.627, 9.798], [3.808, 7.034, 6.366], [6.23, 3.544, 10.285], [7.689, 4.029, 9.744], [5.039, 7.69, 5.537], [6.607, 7.499, 13.641], [9.976, 6.915, 13.056], [0.196, 1.903, 19.889], [6.306, 1.92, 10.242], [5.385, 5.929, 11.236], [6.71, 7.757, 7.643], [0.316, 5.029, 7.548], [7.19, 0.723, 9.62], [5.284, 9.745, 14.644], [4.504, 6.445, 7.74], [2.979, 3.756, 7.443], [3.323, 0.063, 10.823], [1.329, 5.483, 11.892], [9.256, 4.729, 11.765], [4.164, 3.02, 8.267], [10.422, 5.401, 12.698], [5.73, 8.174, 14.831], [4.05, 3.232, 5.119], [1.866, 6.314, 9.506], [5.555, 2.891, 5.704], [3.522, 9.881, 17.115], [9.461, 0.794, 8.55], [3.743, 1.508, 8.676], [9.966, 0.881, 7.02], [1.875, 9.947, 13.615], [0.534, 10.145, 6.708], [2.902, 4.169, 5.852], [2.411, 9.718, 8.447], [6.099, 6.357, 9.824], [6.595, 4.036, 5.192], [5.971, 4.441, 11.62], [0.008, 2.388, 6.744], [7.573, 8.719, 13.064], [7.447, 6.276, 14.235], [3.8, 5.917, 11.141], [2.257, 7.982, 11.74], [0.559, 6.25, 8.558], [9.084, 4.483, 5.79], [7.543, 5.156, 15.39], [1.488, 8.949, 7.362], [4.823, 3.853, 9.494], [8.576, 0.774, 6.21], [6.12, 1.372, 5.529], [6.996, 5.216, 7.491], [7.029, 0.372, 6.465], [2.3, 6.499, 11.09], [2.605, 8.134, 6.476], [6.599, 0.377, 8.089], [6.583, 7.89, 6.018], [0.299, 3.812, 15.77], [3.19, 9.042, 20.231], [6.475, 5.471, 23.873], [1.556, 0.223, 22.067], [6.872, 5.667, 18.58], [2.667, 8.97, 22.349], [8.176, 1.759, 16.394], [9.333, 3.721, 21.868], [8.105, 5.486, 20.242], [1.535, 5.267, 18.396], [9.852, 9.77, 12.136], [1.482, 1.889, 18.324], [4.033, 1.973, 23.837], [0.159, 8.566, 13.908], [0.08, 0.219, 23.454], [4.086, 0.223, 21.873], [9.281, 1.972, 23.828], [2.67, 1.972, 22.358], [7.917, 5.47, 22.345], [9.28, 5.475, 23.824], [6.476, 8.966, 23.873], [0.335, 7.054, 17.733], [1.224, 1.971, 23.881], [5.331, 0.217, 23.458], [4.083, 3.72, 21.874], [0.162, 8.953, 19.81], [1.428, 2.02, 16.056], [6.802, 3.718, 22.066], [4.006, 7.328, 19.471], [5.33, 7.218, 23.451], [9.234, 8.466, 15.593], [5.331, 3.719, 23.459], [7.919, 1.97, 22.351], [2.668, 3.572, 18.297], [5.238, 2.092, 14.002], [1.553, 3.721, 22.068], [2.85, 6.762, 17.888], [2.756, 5.542, 20.177], [9.33, 7.219, 21.862], [6.803, 0.219, 22.064], [8.161, 8.958, 20.276], [7.089, 9.884, 10.546], [6.933, 1.839, 18.413], [0.078, 3.72, 23.456], [9.042, 10.49, 16.38], [2.667, 5.472, 22.351], [1.222, 5.473, 23.875], [9.334, 0.224, 21.866], [7.954, 10.307, 18.177], [4.081, 7.218, 21.867], [6.476, 1.967, 23.877], [3.995, 3.734, 19.808], [1.516, 5.107, 16.326], [0.105, 3.561, 17.94], [9.579, 0.098, 19.722], [2.914, 1.871, 20.223], [5.542, 2.711, 19.416], [5.772, 6.996, 12.376], [8.168, 1.84, 20.098], [0.078, 7.22, 23.448], [6.569, 5.515, 16.6], [1.55, 7.221, 22.056], [4.033, 8.968, 23.823], [7.917, 8.969, 22.343], [9.377, 3.666, 19.697], [7.828, 3.758, 18.387], [6.801, 7.22, 22.056], [1.225, 8.967, 23.873], [9.622, 7.283, 19.769], [9.282, 8.971, 23.819], [4.031, 5.473, 23.829], [0.125, 4.323, 13.898], [9.101, 5.256, 15.977], [1.806, 7.579, 16.618], [3.136, 9.54, 12.295], [9.351, 6.993, 16.633], [4.172, 10.332, 15.69], [7.333, 3.692, 14.737], [4.348, 8.759, 17.846], [7.846, 1.026, 13.124], [10.424, 0.456, 17.78], [0.062, 5.422, 19.786], [6.717, 9.191, 19.102], [8.312, 7.166, 18.159], [10.286, 0.066, 14.834], [5.645, 2.306, 16.675], [8.708, 1.169, 10.626], [6.014, 7.549, 19.283], [6.471, 2.068, 15.152], [4.752, 9.847, 13.144], [1.585, 0.392, 15.169], [3.169, 0.632, 18.094], [3.951, 0.262, 19.913], [8.161, 10.188, 12.115], [5.037, 5.364, 19.213]]}, "structure_after_r2SCAN": {"cell_angstrom": [10.5, 10.5, 29.0], "elements": "O O Si O O O O Si Si O O Si O O O Si O O Si Si Si O O Si O O O Si O O Si Si O O O O O Si Si O O O Si Si O O Si O O Si O O O O O O O O O Si O Si Si O O O O Si Si O O Si Hf O O O Hf Hf O O O Hf O Hf O Hf Hf O O Hf Hf O O O O Hf O O O O Hf Hf O Hf Hf O O O O O O O O O Hf Hf Hf Hf O O O O O Hf O O Hf O O O O Hf O O O Hf Hf O O O Hf O O O O Ga Ga Ga O O O O O O Ga O O O O O Mo O Ga O Ga Mo O", "tags": "10001011101011000110110111110011001110110101000100010101111001010000100011221212111121222222212221121212211211221112122212211111111212221122122111111111111111111111111", "positions_angstrom": [[10.144, 3.194, 9.718], [0.514, 7.755, 7.918], [7.578, 5.099, 5.956], [5.448, 2.96, 7.31], [2.045, 9.232, 16.528], [6.96, 9.418, 5.739], [1.422, 7.254, 14.866], [9.201, 4.475, 10.155], [2.683, 0.475, 9.469], [1.35, 4.02, 5.372], [5.715, -0.047, 19.241], [0.034, 3.964, 6.356], [1.18, 1.123, 9.858], [6.684, -0.114, 15.111], [3.249, 5.728, 5.602], [6.077, 6.374, 8.21], [7.47, 6.648, 5.382], [9.74, 5.884, 9.517], [10.133, 1.589, 9.816], [3.808, 7.034, 6.366], [6.265, 3.489, 10.273], [7.708, 3.998, 9.71], [5.039, 7.69, 5.537], [6.658, 7.323, 13.642], [9.999, 6.75, 13.056], [0.208, 1.661, 19.866], [6.363, 1.87, 10.255], [5.396, 5.853, 11.223], [6.71, 7.757, 7.643], [0.316, 5.029, 7.548], [7.241, 0.673, 9.626], [5.322, 9.551, 14.631], [4.504, 6.445, 7.74], [2.979, 3.756, 7.443], [3.346, -0.005, 10.823], [1.357, 5.358, 11.853], [9.283, 4.61, 11.749], [4.164, 3.02, 8.267], [10.465, 5.249, 12.686], [5.784, 7.991, 14.837], [4.05, 3.232, 5.119], [1.871, 6.29, 9.491], [5.555, 2.891, 5.704], [3.541, 9.629, 17.091], [9.461, 0.794, 8.55], [3.743, 1.508, 8.676], [9.966, 0.881, 7.02], [1.931, 9.791, 13.612], [0.534, 10.145, 6.708], [2.902, 4.169, 5.852], [2.411, 9.718, 8.447], [6.104, 6.323, 9.82], [6.595, 4.036, 5.192], [5.996, 4.376, 11.608], [0.008, 2.388, 6.744], [7.629, 8.525, 13.047], [7.465, 6.066, 14.214], [3.814, 5.842, 11.113], [2.257, 7.882, 11.747], [0.559, 6.25, 8.558], [9.084, 4.483, 5.79], [7.573, 4.924, 15.354], [1.488, 8.949, 7.362], [4.85, 3.812, 9.498], [8.576, 0.774, 6.21], [6.12, 1.372, 5.529], [6.996, 5.216, 7.491], [7.029, 0.372, 6.465], [2.311, 6.41, 11.076], [2.605, 8.134, 6.476], [6.599, 0.377, 8.089], [6.583, 7.89, 6.018], [0.311, 3.597, 15.735], [3.198, 8.782, 20.2], [6.48, 5.206, 23.848], [1.561, -0.042, 22.042], [6.876, 5.407, 18.546], [2.672, 8.704, 22.324], [8.23, 1.536, 16.361], [9.338, 3.456, 21.844], [8.101, 5.234, 20.211], [1.543, 5.021, 18.379], [9.92, 9.546, 12.095], [1.498, 1.648, 18.302], [4.038, 1.708, 23.812], [0.23, 8.385, 13.893], [0.086, -0.046, 23.429], [4.091, -0.042, 21.848], [9.287, 1.707, 23.804], [2.675, 1.707, 22.333], [7.922, 5.205, 22.32], [9.285, 5.21, 23.8], [6.482, 8.7, 23.849], [0.357, 6.825, 17.707], [1.229, 1.706, 23.856], [5.337, -0.048, 23.433], [4.089, 3.454, 21.849], [0.149, 8.698, 19.803], [1.462, 1.809, 16.048], [6.808, 3.453, 22.041], [4.022, 7.068, 19.438], [5.335, 6.952, 23.426], [9.287, 8.242, 15.574], [5.336, 3.454, 23.434], [7.924, 1.704, 22.326], [2.678, 3.328, 18.282], [5.3, 1.894, 13.971], [1.558, 3.456, 22.043], [2.867, 6.505, 17.854], [2.759, 5.286, 20.145], [9.336, 6.954, 21.837], [6.808, -0.046, 22.039], [8.151, 8.707, 20.24], [7.157, 9.811, 10.513], [6.938, 1.591, 18.388], [0.083, 3.455, 23.432], [9.067, 10.258, 16.357], [2.672, 5.207, 22.326], [1.228, 5.208, 23.85], [9.34, -0.041, 21.841], [7.963, 10.058, 18.137], [4.086, 6.953, 21.842], [6.481, 1.702, 23.852], [4.009, 3.484, 19.785], [1.521, 4.881, 16.301], [0.119, 3.325, 17.909], [9.587, -0.152, 19.7], [2.926, 1.611, 20.195], [5.555, 2.467, 19.382], [5.78, 6.888, 12.384], [8.174, 1.582, 20.067], [0.083, 6.955, 23.424], [6.588, 5.246, 16.564], [1.555, 6.956, 22.032], [4.038, 8.703, 23.799], [7.922, 8.704, 22.318], [9.39, 3.414, 19.666], [7.848, 3.501, 18.365], [6.806, 6.954, 22.031], [1.23, 8.702, 23.849], [9.612, 7.029, 19.749], [9.287, 8.706, 23.794], [4.036, 5.208, 23.804], [0.18, 4.151, 13.864], [9.128, 5.036, 15.947], [1.833, 7.32, 16.582], [3.171, 9.431, 12.274], [9.372, 6.769, 16.613], [4.226, 10.12, 15.697], [7.416, 3.461, 14.69], [4.361, 8.501, 17.821], [7.958, 0.796, 13.142], [10.444, 0.206, 17.764], [0.061, 5.176, 19.761], [6.72, 8.932, 19.041], [8.316, 6.911, 18.125], [10.326, -0.136, 14.825], [5.687, 2.107, 16.648], [8.768, 1.094, 10.662], [6.024, 7.293, 19.261], [6.523, 1.857, 15.13], [4.787, 9.668, 13.135], [1.617, 0.198, 15.168], [3.172, 0.372, 18.073], [3.961, 0.001, 19.889], [8.236, 9.987, 12.092], [5.039, 5.112, 19.172]]}, "run_times": ["melt and quench of 2 cells with the learned potential PET-MAD, 64 runs (167 atoms): 2,276 to 6,122 s each on 4 vCPUs (AMD EPYC, Intel Xeon).", "r²SCAN relaxation, 128 runs (167 atoms): 87 to 890 s each on 16 vCPUs (AMD EPYC, Intel Xeon).", "HSE06 single point, 4 runs (167 atoms): 673 to 1,024 s each on 16 vCPUs (AMD EPYC, Intel Xeon)."]}